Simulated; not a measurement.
{"formula": "Cr2AsTe6", "space_group": "P-31m", "property": "altermagnetism and spin splitting", "method": {"name": "r²SCAN+rVV10", "program": "dft", "known_error": "Its classing of a given order agreed with a second analysis for all 137 antiferromagnets in our tests, so it is as sure as the calculated order and structure."}, "notes": ["The values leave out spin–orbit coupling.", "The remaining notes are on the crystal's structure and ground state.", "r²SCAN+rVV10 can give a metal moments that are too large, or that the real one lacks, and can choose the wrong order."], "values": {"is_altermagnet": false, "largest_spin_moment_within_a_sphere_μB": 3.08}, "structure": {"cell": {"a": 7.015, "c": 5.568}, "sites": [["Cr", "2c", "1/3", "2/3", 0], ["As", "1a", 0, 0, 0], ["Te", "6k", 0.3522, 0, 0.2651]], "relaxed_in": "r²SCAN+rVV10", "starting_structure": "a calculated one from the Alexandria database"}, "ground_state": {"method": "r²SCAN+rVV10", "program": "dft", "energy_above_hull_meV_per_atom": 32, "magnetic_order": "antiferromagnetic"}, "notes_on_the_results": {"notes": ["In the calculated order, spins are parallel out to 4.05 Å, and opposed in all of the Cr–Cr pairs at 5.57 Å and in all at 6.88 Å. The real crystal's pattern can be another.", "It isn't an altermagnet, since a translation takes one spin's atoms to the other's, which makes the two spins' bands the same at every k-point. None of the orders that were searched is one."]}}